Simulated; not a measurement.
{"formula": "Ca2Cu4Ga3Ge", "space_group": "P-4m2", "property": "electric field gradients and quadrupole couplings", "method": {"name": "r²SCAN", "program": "dft", "known_error": "In our tests on 74 crystals, 83 quadrupole couplings of various elements lay typically 10% from the measured ones, and within 25% four times in five, though small ones can be far off."}, "notes": ["The gradients are for atoms at rest. Vzz is the tensor's principal value of largest size. A coupling is the size of eQVzz/h, for the isotope's tabulated quadrupole moment Q (Stone, IAEA, INDC(NDS)-0833, 2021). A site's number counts its element's sites in the structure's order."], "caution": "Some of these results are doubtful; see the notes after them.", "structure": {"cell": {"a": 4.166, "c": 10.037}, "sites": [["Ca", "2g", 0, 0.5, 0.2492], ["Cu", "1a", 0, 0, 0], ["Cu", "1b", 0.5, 0.5, 0], ["Cu", "2g", 0, 0.5, 0.6342], ["Ga", "1c", 0.5, 0.5, 0.5], ["Ga", "2g", 0, 0.5, 0.8768], ["Ge", "1d", 0, 0, 0.5]], "relaxed_in": "r²SCAN", "starting_structure": "a calculated one from the Alexandria database"}, "values": {"sites": {"Ca": {"Vzz_1e21_V_per_m2": 0.74, "asymmetry": 0.71, "isotope": "43Ca", "quadrupole_coupling_size_MHz": 0.734, "highest_NQR_line_MHz": 0.149}, "Cu1": {"Vzz_1e21_V_per_m2": 1.52, "asymmetry": 0.0, "Vzz_axis": "along c", "isotope": "63Cu", "quadrupole_coupling_size_MHz": 8.07, "highest_NQR_line_MHz": 4.04}, "Cu2": {"Vzz_1e21_V_per_m2": 1.72, "asymmetry": 0.0, "Vzz_axis": "along c", "isotope": "63Cu", "quadrupole_coupling_size_MHz": 9.17, "highest_NQR_line_MHz": 4.59}, "Cu3": {"Vzz_1e21_V_per_m2": 1.13, "asymmetry": 0.08, "Vzz_axis": "at right angles to c", "isotope": "63Cu", "quadrupole_coupling_size_MHz": 5.99, "highest_NQR_line_MHz": 3.0}, "Ga1": {"Vzz_1e21_V_per_m2": -6.89, "asymmetry": 0.0, "isotope": "69Ga", "quadrupole_coupling_size_MHz": 28.5, "highest_NQR_line_MHz": 14.3}, "Ga2": {"Vzz_1e21_V_per_m2": 0.22, "asymmetry": 0.68, "isotope": "69Ga", "quadrupole_coupling_size_MHz": 0.89, "highest_NQR_line_MHz": 0.478}, "Ge": {"Vzz_1e21_V_per_m2": -7.9, "asymmetry": 0.0, "isotope": "73Ge", "quadrupole_coupling_size_MHz": 37.4, "highest_NQR_line_MHz": 6.24}}}, "ground_state": {"method": "r²SCAN", "program": "dft", "energy_above_hull_meV_per_atom": 52, "magnetic_order": "none"}, "notes_on_the_results": {"notes": ["At Cu2, a coarser mesh of k-points changes the gradient by 5%.", "At Cu3, a coarser mesh of k-points changes the gradient by 6%.", "By Löwdin's projections, Cu1's d orbitals hold 9.70 electrons, and dxy + dx²−y² − (dxz + dyz)/2 − dz² is −0.01, with z along the axis of Vzz; Cu2's d orbitals hold 9.70 electrons, and dxy + dx²−y² − (dxz + dyz)/2 − dz² is −0.01, with z along the axis of Vzz; Cu3's d orbitals hold 9.70 electrons, and dxy + dx²−y² − (dxz + dyz)/2 − dz² is +0.01, with z along the axis of Vzz. These counts move charge from anions to cations, so they compare only between sites with like neighbours, and to about 0.03 electron. A positive imbalance makes Vzz more positive, but uneven p orbitals, which aren't counted, often outweigh it.", "At Ca, Ga1, Ga2 and Ge, a coarser mesh of k-points may change the gradient by up to a quarter, or by 0.04 × 10²¹ V/m² where it is small."]}, "run_times": {"this_property": ["r²SCAN single point with electric field gradients, 2 runs (10 atoms): 23 s (1,152 k-points) and 36 s (2,250 k-points) on 16 vCPUs (AMD EPYC).", "r²SCAN single point (10 atoms, 486 k-points): 40 s on 4 vCPUs (AMD EPYC).", "Together these used 18 vCPU-minutes."]}}